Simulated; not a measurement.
{"formula": "Cs2MnTe3", "space_group": "Cmcm", "property": "orbital make-up of the electronic states", "method": {"name": "r²SCAN+rVV10, with Löwdin's projections of the states", "program": "our DFT code", "known_error": "In our tests on 61 crystals, our DFT code and VASP agreed within 0.05 eV on a centre and 1 point on a share nine times in ten, but another choice of orbitals often changes a share by 10 to 60% of itself, and typically moves a centre by 0.1 eV, or by 0.3 for an early metal's d and 0.7 for a metal's p."}, "notes": ["Our DFT code projects the states on free atoms' orbitals, made orthogonal by Löwdin's method, and our own script averages over energy, so counts and shares are approximate.", "A shell's centre is the mean energy of the middle 80% of its filled states, over all its element's atoms, and its marks are the means around their 10% and 90% points. Its count includes its share of the bonds, so a formally empty shell has one too.", "Energies are from the Fermi level, and states are counted down to −12 eV, or −17 for Cs 5p, Te 5s and Te 5p. A shell may have gaps between its marks, so its centre is a mean and needn't be a level. Weight in a distant band can pull a mark far out, and the centre too.", "Densities of states are of both spins, and are converged to about 5%, except beside narrow peaks and in dips. Those at the Fermi level are averaged over about 0.1 eV, so beside a steep edge they take in its tail.", "The empty d shell of Cs isn't projected on, though those of Ca, Sr and Ba are. So the other atoms' figures take in part of that weight, and can read up to about a fifth higher than they would beside one of those three.", "The rest of the states lies in shells that aren't named, such as most elements' outer s, or in no orbital, as between the atoms. Most metals' empty p shells aren't projected on, so their neighbours' counts and shares take in part of that weight.", "These states are calculated without spin–orbit coupling, which would split Cs 5p and Te 5p.", "The remaining notes are on the crystal's structure and ground state.", "r²SCAN+rVV10 can give a metal moments that are too large, or that the real one lacks, and can choose the wrong order."], "structure": {"cell": {"a": 14.456, "b": 10.745, "c": 6.306}, "sites": [["Cs", "8g", 0.1453, 0.1624, 0.25], ["Mn", "4c", 0, 0.6075, 0.25], ["Te", "4c", 0, 0.8509, 0.25], ["Te", "8e", 0.3627, 0, 0]], "relaxed_in": "r²SCAN+rVV10", "starting_structure": "a calculated one from the Alexandria database"}, "values": {"filled_shells": {"Cs 5p": {"electrons_per_atom": 6.0, "centre_eV": -8.58, "lower_mark_eV": -8.9, "upper_mark_eV": -8.4}, "Mn 3d": {"electrons_per_atom": 5.4, "centre_eV": -2.91, "lower_mark_eV": -3.8, "upper_mark_eV": -1.0}, "Te 5s": {"electrons_per_atom": 1.9, "centre_eV": -10.48, "lower_mark_eV": -12.0, "upper_mark_eV": -7.7}, "Te 5p": {"electrons_per_atom": 4.8, "centre_eV": -1.83, "lower_mark_eV": -4.3, "upper_mark_eV": -0.3}}, "states_at_the_fermi_level_per_eV_per_atom": 0.5, "mean_states_per_eV_per_atom_in_ranges_from_the_fermi_level": {"−1.5 to 0 eV": 0.9, "−0.3 to 0 eV": 0.9, "0 to 0.3 eV": 0.31, "0 to 1.5 eV": 0.13}, "shares_at_the_fermi_level_percent": {"Te 5p": 83, "Mn 3d": 11, "Te 5s": 1, "the rest": 5}, "states_at_the_fermi_level_per_eV_per_atom_of_its_element": {"Mn 3d": 0.33, "Te 5s": 0.011, "Te 5p": 0.83}}, "ground_state": {"method": "r²SCAN+rVV10", "program": "our DFT code", "energy_above_hull_meV_per_atom": 85, "magnetic_order": "antiferromagnetic"}, "notes_on_the_results": {"notes": ["Within 1.5 eV of the Fermi level the density of states, per eV and atom and averaged over about 0.1 eV, is highest (1.33) at −0.80 eV. It stays above half of that from −0.93 to −0.03 eV. Within 1.5 eV of the Fermi level it is lowest (0.076) at +0.70 eV."]}, "run_times": {"this_property": ["Our DFT code, r²SCAN+rVV10 single point with density of states (24 atoms, 72 k-points, 352-point k-mesh for the density of states, spin-polarised): 16 min on 16 vCPUs (Intel Xeon)."]}}